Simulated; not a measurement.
{"formula": "Mn2VI6", "space_group": "C2/m", "property": "relaxed structure and formation energy", "method": {"name": "r²SCAN+U+rVV10 (U = 1.7 eV on Mn and 1 eV on V)", "program": "our DFT code", "known_error": "On oxides and halides with a U in our tests, it missed measured formation enthalpies by 0.03 eV per atom and volumes by 2% on average. Its competing phases and elements may have used any of our builds. Put on one zero, their energies agreed within 0.13 meV per atom in nine of ten, but about one magnetic run in fifty ended in another state."}, "notes": ["A learned potential took the relaxation's first steps, and DFT finished it. No distortion of lower symmetry was looked for, except any that an order of spins or orbitals brings, so the crystal may be unstable against one.", "The values with spin–orbit coupling rest on a further run, with no atom moved and the spins started along c. All the others leave it out. In our tests on six compounds, our DFT code and VASP differed by 0.01 eV per atom on average in the coupling's effect on the formation energy.", "The hull is built from a list of measured and predicted phases of these elements, in the same method. Most of those were relaxed by a learned potential and then loosely by DFT, which in a few left the potential's cell as it was.", "The energies of the metals with a U, and of O₂, F₂ and Cl₂, each have a shift that is fitted to measured formation enthalpies.", "A label such as I1 counts that element's sites, in the structure's order.", "The formation energy is relative to Mn's fitted energy, V's fitted energy and solid I₂.", "Our list of phases has no other structure of this formula, so none was compared.", "Its gap is called direct or indirect in the zone of the magnetic cell, which is twice as large as the crystal's primitive cell and folds its bands.", "In our tests on five chlorides and bromides, the gap in r²SCAN with a U was up to 1.5 eV too narrow.", "r²SCAN+U+rVV10 can choose the wrong magnetic order, or give one to a crystal that really has none."], "values": {"formation_energy_eV_per_atom": -0.824, "energy_above_hull_meV_per_atom": 0, "band_gap_eV": 2.54, "gap_is_direct": false, "least_direct_gap_eV": 2.58, "density_g_per_cm3": 5.06, "volume_Å3_per_atom": 33.62, "magnetic_order": "antiferromagnetic", "kind_of_order_is_decided_in_this_method": true, "net_moment_μB_per_formula_unit": 0.0, "formation_energy_with_spin_orbit_eV_per_atom": -0.805, "band_gap_with_spin_orbit_eV": 2.49, "dimensions_of_bonding": 2, "is_polar": false, "nearest_neighbours_Å": {"V–I": 2.87, "Mn–I": 2.91}, "neighbours": {"Mn": "6 I (4 at 2.91 and 2 at 2.92 Å) [MnI₆ octahedron]", "V": "6 I at 2.87 Å [VI₆ octahedron]", "I1": "1 V at 2.87 Å and 2 Mn at 2.91 Å", "I2": "3 Mn (1 at 2.91 and 2 at 2.92 Å)", "I3": "2 V at 2.87 Å and 1 Mn at 2.91 Å"}, "lowest_mixture_of_other_formulas": [{"formula": "MnI2", "space_group": "P-3m1", "share_of_atoms": 0.5, "formation_energy_eV_per_atom": -0.848, "structure_is_from": "the Materials Project"}, {"formula": "MnV2I6", "space_group": "C2/m", "share_of_atoms": 0.5, "formation_energy_eV_per_atom": -0.799, "structure_is_from": "Alexandria"}], "energy_above_that_mixture_meV_per_atom": 0}, "structure": {"cell": {"a": 18.102, "b": 4.13, "c": 8.343, "beta": 104.02}, "sites": [["Mn", "4i", 0.3332, 0, 0.667], ["V", "2a", 0, 0, 0], ["I", "4i", 0.1633, 0, 0.0853], ["I", "4i", 0.1675, 0, 0.5802], ["I", "4i", 0.4988, 0, 0.7603]], "relaxed_in": "r²SCAN+U+rVV10 (U = 1.7 eV on Mn and 1 eV on V)", "before_relaxation": {"source": "a calculated one from the Alexandria database", "space_group": "C2/m", "cell": {"a": 19.22, "b": 4.142, "c": 8.981, "beta": 109.41}, "sites": [["Mn", "4i", 0.333, 0, 0.6666], ["V", "2a", 0, 0, 0], ["I", "4i", 0.1571, 0, 0.0996], ["I", "4i", 0.173, 0, 0.5663], ["I", "4i", 0.4933, 0, 0.7774]]}}, "notes_on_the_results": {"notes": ["Through its 6 I, Mn shares edges with 4 Mn and 2 V. Through its 6 I, V shares edges with 4 Mn and 2 V.", "The strongest bonds, judged by their lengths, form layers, and the shortest contact between those is I–I at 4.23 Å.", "Occupations of the d shells' natural orbitals, out of 1 for each spin, with U = 1.7 eV on Mn and 1 eV on V: Mn, majority 1.00 × 5 and minority 0.11 × 2, 0.02 × 3; V, majority 0.99 × 3, 0.20, 0.19 and minority 0.14 × 2, 0.03 × 3."]}, "run_times": {"relaxation_and_ground_state": ["The learned potential PET-OMat, first guess at the structure, which DFT may not use (9 atoms): 7 s on 4 vCPUs (AMD EPYC).", "Our DFT code, r²SCAN+U+rVV10 single point, 13 runs (spin-polarised): from 10 s (9 atoms, 24 k-points, light settings) to 46 s (9 atoms, 36 k-points) on 4 vCPUs (Intel Xeon), summing to 6.2 min.", "Our DFT code, r²SCAN+U+rVV10 single point, 14 runs (spin-polarised, light settings): from 6 s (18 atoms, 18 k-points) to 34 s (36 atoms, 24 k-points) on 16 vCPUs, summing to 3.4 min.", "Our DFT code, r²SCAN+U+rVV10 relaxation, 6 runs (spin-polarised): from 17 s (9 atoms, 36 k-points, 3 steps) to 1.7 min (9 atoms, 162 k-points, 4 steps) on 16 vCPUs (Intel Xeon), summing to 3.8 min.", "Our DFT code, r²SCAN+U+rVV10 single point with band energies, 3 runs (18 atoms, spin-polarised): from 12 s (12 k-points, bands at 9 k-points) to 55 s (81 k-points, bands at 36 k-points) on 16 vCPUs (Intel Xeon), summing to 1.8 min.", "Our DFT code, r²SCAN+U+rVV10+SOC single point with band energies (18 atoms, 12 k-points, bands at 9 k-points): 3.8 min on 16 vCPUs (Intel Xeon).", "Together these used 3.8 vCPU-hours."]}}